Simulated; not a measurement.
{"property": "hyperfine couplings of a paramagnetic defect, as ESR and ENDOR would see them", "host": "monoclinic HfO₂", "formula": "HfO2", "defect": "C on a site of O next to a vacancy of O", "symbol": "C_O–v_O", "charge": 1, "spin_S": "1/2", "lies_on": "site 1 of O's 2 kinds (4 Hf at a mean 2.20 Å in the crystal) and site 2 of O's 2 kinds (3 Hf at a mean 2.08 Å in the crystal)", "method": "Every coupling is calculated by DFT, and not measured, in the plane-wave PAW program VASP 6.6.1 (a patched build), with the tensors as in Szász, Hornos, Marsman and Gali (Phys. Rev. B 88, 075202). Each is under its method's name: the screened hybrid HSE06; DD-PBE0, an unscreened hybrid with a share of 1/ε∞ = 0.22 of exact exchange (with ε∞ from r²SCAN in our DFT code); the meta-GGA r²SCAN; or the GGA PBEsol. With less exact exchange a trapped carrier tends to spread further. The cell has 144 sites, on r²SCAN's lattice from our DFT code, with the Γ point alone, a cutoff of 400 eV and the PAW files C, Hf_sv and O. The starting structure and the spin came from an earlier search over sites, shapes and spins, in r²SCAN and HSE06 in our DFT code. HSE06 relaxed it at that spin, aiming at forces under 0.05 eV/Å. Each method was then made self-consistent at that one structure and spin, from HSE06's orbitals. The contact term includes VASP's perturbative term for the core's polarisation at C and O, which VASP finds with a GGA's potential in every method. It leaves out the frozen core's polarisation at Hf. No quadrupole coupling is given for Hf, as the field gradient there depends too much on the PAW file or on spin–orbit coupling. The calculation is scalar-relativistic, with no spin–orbit coupling, and so has no g shift and no orbital term. It has no vibrations either. Nuclear spins, moments and abundances are from EasySpin's table, after Stone (IAEA INDC(NDS)-0658 and 0650).", "lab_check": "For nuclei other than transition-metal guests' own, the method passed its check against 73 measured couplings of 45 centres: HSE06's median error in a coupling's size was 7%, with 65 within 30%. DD-PBE0's was 7%, r²SCAN's 10% and PBEsol's 19%. HSE06's median error in 16 measured quadrupole couplings' sizes was 8%, and 58 of 71 centres had the point group of their source's model. Signs weren't checked, and many of the measured values were read from abstracts or from others' tables. Another 8 measured centres have no finished calculation.", "known_error": "In tests in HSE06 on a few centres, the largest coupling of the atom with the most spin changed by up to 7% in a cell twice as large (5 centres, in SiC, AlN, Si₃N₄ and HfO₂), by up to 3% with a higher cutoff and finer grids (9 centres), and by under 1% when relaxed further (10). In the first two of those tests, weaker couplings changed by up to 11% and 6%. All of those were at the Γ point. For five more centres in smaller cells of InGaZnO₄, In₂O₃ and ZnO, three of them at a mean-value point, the higher cutoff and finer grids changed none by over 4%. In narrower gaps the spin reaches further, and the errors are larger: for Se⁺ in Si, in PBEsol, 512 sites on a mesh changed the nearest Si's coupling by about 20%, and a weaker one by over a factor of two. Each PAW file was tested on a few small radicals or free ions, against all-electron X2C in PySCF in the same functional, with the coupling's operator by our own code. Each isotope below has VASP's error in a for the worst test with s-like spin, and for the worst with pure p or d spin, whose a comes from polarisation alone, where there was such a test. Those errors are percentages of the all-electron HSE06 value, and a positive one lies on the side away from zero. With p or d spin, much of r²SCAN's and PBEsol's difference from HSE06 in a is this error in the core's treatment, so b and the atoms' spins compare the functionals more fairly. The field gradients weren't tested in that way. Quadrupole couplings of B, Zn, Ga, Ge and In may be somewhat off. Searching 61 defects again, with three times the random moves, found a lower state at 7 of their 183 stable charges (4%).", "definitions": "Couplings are for H = S·A·I, with the state's whole spin S, and include the sign of the isotope's magnetic moment. The isotropic part a is the contact term. The axial part b is half of the dipolar principal value of largest size, so an axial tensor has a + 2b along its axis and a − b across it. At g = 2, 28.0 MHz splits a line by 1 mT. Vzz is the electric field gradient's principal value of largest size, and η is |Vxx − Vyy|/|Vzz|. In the methods other than HSE06, b and Vzz are from the principal values whose axes lie nearest to HSE06's. An atom's spin is the net spin, in electrons, of all the space that is nearer to it than to any other atom, so a vacancy's is shared among its neighbours. The parts by angular momentum are those within its PAW sphere, which misses much of a diffuse orbital and can take in some of a neighbour's. Places are in Å from the defect's middle. They and the axes are in the Cartesian frame of the primitive cell below. A small v is a vacancy.", "notes": ["In the search this charge was never the lowest, at any Fermi level in the gap, so it would be seen only out of equilibrium, as after light or irradiation."], "structure_in_HSE06": {"in_words": "One C lies 0.45 Å from a 4-fold site of O, with 4 Hf at 2.12 to 2.37 Å and 2 O at 2.59 to 2.65 Å. A 3-fold site of O is empty, 2.09 Å from the C.", "atoms_as_element_x_y_z_spin": ["C 0.94 0.22 0.40 0.69", "Hf -0.24 -0.94 1.73 0.01", "Hf 0.34 1.45 -1.28 0.02", "Hf -2.86 -1.39 -0.71 0.00", "Hf 2.40 -1.25 -0.68 0.05", "Hf 1.98 1.70 1.92 0.03", "O -1.93 -1.89 1.08 0.00", "O 0.91 2.80 0.28 0.06", "O -0.60 0.49 -2.86 0.00", "O 0.86 -2.43 0.35 0.07", "O -1.46 -2.67 -1.42 0.00", "O -1.52 2.27 -1.33 0.00", "O 1.86 0.20 -2.21 0.00", "O -1.42 0.60 2.25 0.02", "O 0.91 0.16 3.22 0.00", "O -3.33 0.13 -2.07 0.00", "O -3.73 0.23 0.52 0.00"]}, "spin_on_all_atoms_by_element": {"HSE06": {"C": 0.69, "Hf": 0.11, "O": 0.2}, "DD-PBE0": {"C": 0.69, "Hf": 0.11, "O": 0.2}, "r²SCAN": {"C": 0.68, "Hf": 0.1, "O": 0.22}, "PBEsol": {"C": 0.62, "Hf": 0.12, "O": 0.26}}, "isotopes": {"¹³C": {"I": "1/2", "γ/2π_MHz/T": 10.708, "natural_abundance_percent": 1.07, "tests_on_radicals": {"with s-like spin": {"all_electron_a_in_HSE06_MHz": 288, "VASP's_error_percent": {"HSE06": 1, "r²SCAN": 9, "PBEsol": 5}}, "with pure p spin": {"all_electron_a_in_HSE06_MHz": 83.2, "VASP's_error_percent": {"HSE06": 5, "r²SCAN": 40, "PBEsol": 19}}, "VASP's_error_in_b_in_HSE06_percent": 3}}, "¹⁷⁷Hf": {"I": "7/2", "γ/2π_MHz/T": 1.728, "Q_barn": 3.37, "natural_abundance_percent": 18.6, "tests_on_radicals": {"with pure d spin": "none", "with s-like spin": {"all_electron_a_in_HSE06_MHz": 511, "VASP's_error_percent": {"HSE06": 10, "r²SCAN": 10, "PBEsol": 12}}, "VASP's_error_in_b_in_HSE06_percent": -7}}, "¹⁷O": {"I": "5/2", "γ/2π_MHz/T": -5.774, "Q_barn": -0.0256, "natural_abundance_percent": 0.038, "tests_on_radicals": {"with s-like spin": {"all_electron_a_in_HSE06_MHz": -275, "VASP's_error_percent": {"HSE06": 3, "r²SCAN": 15, "PBEsol": 6}}, "with pure p spin": {"all_electron_a_in_HSE06_MHz": -58.8, "VASP's_error_percent": {"HSE06": 5, "r²SCAN": 69, "PBEsol": 19}}, "VASP's_error_in_b_in_HSE06_percent": 2}}}, "about_the_shells": "No symmetry was imposed on the runs. The approximate point group has those of the crystal's operations that keep the nearby atoms within 0.07 Å (0.2 Å in a flexible network, if its bonds match), and the main spins and their couplings within 15%, in HSE06 or on a mesh if one was run. Spins and tensors are averaged over it, since the supercell and its k-point often have less symmetry than the defect. Where they split like nuclei by more than that, the group found is too low. A shell is the nuclei of one element that lie about as far from the defect's middle and whose principal values match within about 5% of the largest, by symmetry or by chance. Its values are their mean, and its place, neighbours and axis are those of one of them. Only the defect's own atoms, those with the most spin and the most strongly coupled are given, and none that lies nearly as close to the defect's image in the next cell. The values are for one frozen structure, whose spin can be gathered on fewer atoms than ESR finds. A real centre that hops or tunnels between like distortions shows their average, and one on another of the host's sites may differ.", "approximate_point_group": "C1", "shells": [{"nucleus": "¹³C", "count": 1, "role": "the defect's own and the one with the most spin in HSE06", "place_Å": "0.94 0.22 0.40", "neighbours": "4 Hf at 2.12 to 2.37 Å", "spin_on_each_atom": {"HSE06": 0.689, "DD-PBE0": 0.685, "r²SCAN": 0.676, "PBEsol": 0.625}, "spin_in_its_sphere_in_HSE06": {"s": 0.016, "p": 0.339}, "isotropic_a_MHz": {"HSE06": 29.4, "DD-PBE0": 28.2, "r²SCAN": 79.7, "PBEsol": 33.0}, "core's_part_of_a_in_HSE06_MHz": -68.3, "axial_b_MHz": {"HSE06": 58.3, "DD-PBE0": 58.1, "r²SCAN": 59.5, "PBEsol": 52.3}, "principal_values_in_HSE06_MHz": [146, -30.0, -27.8], "axis_of_b_in_HSE06": "-0.24 0.95 0.18"}, {"nucleus": "¹⁷⁷Hf", "count": 1, "place_Å": "2.40 -1.25 -0.68", "from_the_nearest_atom_with_the_most_spin_Å": 2.34, "neighbours": "6 O at 2.05 to 2.23 Å and 1 C at 2.34 Å", "spin_on_each_atom": {"HSE06": 0.049, "DD-PBE0": 0.048, "r²SCAN": 0.047, "PBEsol": 0.044}, "spin_in_its_sphere_in_HSE06": {"s": 0.002, "p": 0.007, "d": 0.029}, "isotropic_a_MHz": {"HSE06": 81.0, "DD-PBE0": 79.4, "r²SCAN": 77.2, "PBEsol": 63.1}, "axial_b_MHz": {"HSE06": 12.3, "DD-PBE0": 12.3, "r²SCAN": 12.1, "PBEsol": 11.3}, "principal_values_in_HSE06_MHz": [106, 69.3, 68.1], "axis_of_b_in_HSE06": "-0.59 0.68 0.44"}, {"nucleus": "¹⁷O", "count": 1, "place_Å": "0.86 -2.43 0.35", "from_the_nearest_atom_with_the_most_spin_Å": 2.65, "neighbours": "4 Hf at 2.13 to 2.31 Å", "spin_on_each_atom": {"HSE06": 0.068, "DD-PBE0": 0.069, "r²SCAN": 0.07, "PBEsol": 0.08}, "spin_in_its_sphere_in_HSE06": {"s": 0.004, "p": 0.053}, "isotropic_a_MHz": {"HSE06": -31.0, "DD-PBE0": -30.4, "r²SCAN": -34.4, "PBEsol": -26.0}, "core's_part_of_a_in_HSE06_MHz": 8.64, "axial_b_MHz": {"HSE06": -10.8, "DD-PBE0": -10.9, "r²SCAN": -11.4, "PBEsol": -12.3}, "principal_values_in_HSE06_MHz": [-52.5, -20.4, -20.0], "axis_of_b_in_HSE06": "-0.06 1.00 0.01", "quadrupole_coupling_eQVzz/h_MHz": {"HSE06": -0.93, "DD-PBE0": -0.93, "r²SCAN": -0.89, "PBEsol": -0.97}, "η_in_HSE06": 0.92}, {"nucleus": "¹⁷O", "count": 1, "place_Å": "0.91 2.80 0.28", "from_the_nearest_atom_with_the_most_spin_Å": 2.59, "neighbours": "4 Hf at 2.14 to 2.26 Å", "spin_on_each_atom": {"HSE06": 0.063, "DD-PBE0": 0.064, "r²SCAN": 0.065, "PBEsol": 0.074}, "spin_in_its_sphere_in_HSE06": {"s": 0.004, "p": 0.047}, "isotropic_a_MHz": {"HSE06": -28.3, "DD-PBE0": -27.8, "r²SCAN": -31.7, "PBEsol": -23.3}, "core's_part_of_a_in_HSE06_MHz": 7.64, "axial_b_MHz": {"HSE06": -9.75, "DD-PBE0": -9.86, "r²SCAN": -10.2, "PBEsol": -10.9}, "principal_values_in_HSE06_MHz": [-47.8, -18.7, -18.5], "axis_of_b_in_HSE06": "0.11 0.96 -0.25", "quadrupole_coupling_eQVzz/h_MHz": {"HSE06": 0.88, "DD-PBE0": 0.88, "r²SCAN": 0.87, "PBEsol": 0.92}, "η_in_HSE06": 0.86}, {"nucleus": "¹⁷⁷Hf", "count": 1, "place_Å": "1.98 1.70 1.92", "from_the_nearest_atom_with_the_most_spin_Å": 2.37, "neighbours": "6 O at 2.05 to 2.28 Å and 1 C at 2.37 Å", "spin_on_each_atom": {"HSE06": 0.027, "DD-PBE0": 0.027, "r²SCAN": 0.026, "PBEsol": 0.027}, "spin_in_its_sphere_in_HSE06": {"s": 0.001, "p": 0.003, "d": 0.018}, "isotropic_a_MHz": {"HSE06": 29.0, "DD-PBE0": 28.5, "r²SCAN": 25.0, "PBEsol": 21.8}, "axial_b_MHz": {"HSE06": 5.6, "DD-PBE0": 5.6, "r²SCAN": 5.39, "PBEsol": 5.31}, "principal_values_in_HSE06_MHz": [40.2, 24.3, 22.6], "axis_of_b_in_HSE06": "0.55 0.59 0.59"}, {"nucleus": "¹⁷⁷Hf", "count": 1, "place_Å": "0.34 1.45 -1.28", "from_the_nearest_atom_with_the_most_spin_Å": 2.16, "neighbours": "5 O at 2.04 to 2.17 Å and 1 C at 2.16 Å", "spin_on_each_atom": {"HSE06": 0.023, "DD-PBE0": 0.023, "r²SCAN": 0.021, "PBEsol": 0.025}, "spin_in_its_sphere_in_HSE06": {"s": 0.001, "p": 0.002, "d": 0.02}, "isotropic_a_MHz": {"HSE06": 20.2, "DD-PBE0": 20.3, "r²SCAN": 13.9, "PBEsol": 15.6}, "axial_b_MHz": {"HSE06": 4.31, "DD-PBE0": 4.33, "r²SCAN": 4.08, "PBEsol": 4.14}, "principal_values_in_HSE06_MHz": [28.8, 16.7, 15.1], "axis_of_b_in_HSE06": "0.20 -0.33 0.92"}, {"nucleus": "¹⁷O", "count": 1, "place_Å": "3.60 -2.78 -1.40", "from_the_nearest_atom_with_the_most_spin_Å": 4.4, "neighbours": "3 Hf at 2.05 to 2.12 Å", "spin_on_each_atom": {"HSE06": 0.016, "DD-PBE0": 0.016, "r²SCAN": 0.019, "PBEsol": 0.021}, "spin_in_its_sphere_in_HSE06": {"s": 0.001, "p": 0.014}, "isotropic_a_MHz": {"HSE06": -10.5, "DD-PBE0": -10.4, "r²SCAN": -11.4, "PBEsol": -9.63}, "core's_part_of_a_in_HSE06_MHz": 2.16, "axial_b_MHz": {"HSE06": -2.78, "DD-PBE0": -2.82, "r²SCAN": -3.16, "PBEsol": -3.33}, "principal_values_in_HSE06_MHz": [-16.1, -7.77, -7.72], "axis_of_b_in_HSE06": "-0.47 0.85 0.25", "quadrupole_coupling_eQVzz/h_MHz": {"HSE06": -1.07, "DD-PBE0": -1.04, "r²SCAN": -0.96, "PBEsol": -0.96}, "η_in_HSE06": 0.53}, {"nucleus": "¹⁷O", "count": 1, "place_Å": "-1.42 0.60 2.25", "from_the_nearest_atom_with_the_most_spin_Å": 3.03, "neighbours": "3 Hf at 2.01 to 2.17 Å", "spin_on_each_atom": {"HSE06": 0.02, "DD-PBE0": 0.021, "r²SCAN": 0.023, "PBEsol": 0.027}, "spin_in_its_sphere_in_HSE06": {"s": 0.001, "p": 0.017}, "isotropic_a_MHz": {"HSE06": -4.36, "DD-PBE0": -4.2, "r²SCAN": -5.63, "PBEsol": -3.27}, "core's_part_of_a_in_HSE06_MHz": 2.9, "axial_b_MHz": {"HSE06": -3.6, "DD-PBE0": -3.66, "r²SCAN": -4.04, "PBEsol": -4.41}, "principal_values_in_HSE06_MHz": [-11.5, -0.82, -0.69], "axis_of_b_in_HSE06": "-0.64 -0.38 0.67", "quadrupole_coupling_eQVzz/h_MHz": {"HSE06": 0.94, "DD-PBE0": 0.9, "r²SCAN": 0.75, "PBEsol": 0.64}, "η_in_HSE06": 0.19}], "agreement_between_methods": {"about": "Each is against HSE06. The overlap is 1 − Σ|s − s′|/Σ(|s| + |s′|) over all atoms, and is 1 where their spins are the same. The counts and the mean are over the shells above that have a principal value of 5 MHz or more in HSE06, and the mean is of the changes' sizes, in the principal value whose axis lies nearest to that of HSE06's largest. DD-PBE0 has nearly HSE06's share of exact exchange in this host, so their agreement is little test.", "DD-PBE0": {"overlap_of_the_atoms'_spins": 1.0, "shells_with_the_same_sign_of_a": "8 of 8", "same_strongest_shell": true, "mean_change_in_the_largest_principal_value_percent": 1}, "r²SCAN": {"overlap_of_the_atoms'_spins": 0.98, "shells_with_the_same_sign_of_a": "8 of 8", "same_strongest_shell": true, "mean_change_in_the_largest_principal_value_percent": 15}, "PBEsol": {"overlap_of_the_atoms'_spins": 0.93, "shells_with_the_same_sign_of_a": "8 of 8", "same_strongest_shell": true, "mean_change_in_the_largest_principal_value_percent": 10}}, "host_crystal": {"space_group": "P2_1/c", "primitive_cell_Å": ["5.1136 0.0000 -0.0068", "0.0000 5.1816 0.0000", "-0.8647 0.0000 5.2237"], "supercell_matrix": [[-1, 2, -1], [1, 2, 1], [2, -1, -1]], "nearest_image_Å": 12.4}, "run_times": ["a rough start in PBEsol or PBEsol+U, an HSE06 relaxation, and the couplings in HSE06 and then in the three other methods, in VASP (143 atoms): 6,394 s on 16 vCPUs (AMD EPYC)."]}